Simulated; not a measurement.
{"formula": "Cu2InGaO4", "space_group": "P-3m1", "property": "dielectric response", "method": {"name": "r²SCAN perturbation theory, at 0 K", "program": "dft", "known_error": "In our tests against measurements, in r²SCAN, electronic permittivities over 5, in transition metals' compounds, were typically 16% too high (12 crystals), and static ones under 20 in those compounds were 13% off (10, mostly measured at room temperature)."}, "notes": ["In our tests on crystals that have gaps under 1.5 eV and no Pb or Bi, the electronic permittivity was up to 40% off.", "Our six compounds of Cu had electronic permittivities 15 to 38% too high.", "The indices and the reflectance, at normal incidence, hold well below the gap and above the vibrations, and the polarisability is by Clausius and Mossotti's relation. A single permittivity is a mean over directions, and the single index and the reflectance follow from the mean electronic permittivity. The principal indices are listed lowest first, and the birefringence is their spread.", "Tensors have x along a and y in the plane of a and b, and a Born tensor is that of the atom at its site's listed position, with a row for each direction of the field. An element's sites are numbered in the structure's order.", "The listed frequencies are harmonic, at Γ and transverse, with each degenerate set given once. Stability away from Γ wasn't calculated.", "The remaining notes are on the crystal's structure and ground state.", "r²SCAN binds monovalent Cu in oxides too weakly against divalent Cu and the metal, by about 0.1 eV for each Cu atom in our test against measurement. So it makes Cu₂O unstable against CuO and Cu, though the real one is stable.", "r²SCAN puts Cu's and Ag's filled d levels too high, so such a compound's gap is typically 0.8 to 1.5 eV too narrow, and can close."], "caution": "Some of these results are doubtful; see the notes after them.", "values": {"static_permittivity": 9.55, "electronic_permittivity": 5.23, "ionic_permittivity": 4.32, "refractive_index": 2.29, "principal_refractive_indices": [2.121, 2.365, 2.365], "birefringence": 0.244, "reflectance_below_the_gap": 0.153, "electronic_polarisability_Å3_per_formula_unit": 13.7, "static_permittivity_tensor": [[11.0, 0, 0], [0, 11.0, 0], [0, 0, 6.73]], "electronic_permittivity_tensor": [[5.59, 0, 0], [0, 5.59, 0], [0, 0, 4.5]], "born_charges_e": [{"site": "Cu", "mean": 0.84, "tensor": [[0.48, 0, 0], [0, 0.48, 0], [0, 0, 1.57]]}, {"site": "In", "mean": 3.17, "tensor": [[3.37, 0, 0], [0, 3.37, 0], [0, 0, 2.78]]}, {"site": "Ga", "mean": 3.29, "tensor": [[3.58, 0, 0], [0, 3.58, 0], [0, 0, 2.73]]}, {"site": "O1", "mean": -2.02, "tensor": [[-1.92, 0, 0], [0, -1.92, 0], [0, 0, -2.22]]}, {"site": "O2", "mean": -2.05, "tensor": [[-2.03, 0, 0], [0, -2.03, 0], [0, 0, -2.1]]}], "infrared_active_frequencies_cm-1": [44, 127, 201, 311, 312, 399, 617, 689], "permittivity_that_each_adds": [0.03, 0.21, 0.0, 1.79, 0.17, 1.55, 0.56, 0.01], "other_optical_frequencies_cm-1": [104, 241, 351, 381, 693, 739], "highest_polar_longitudinal_frequency_cm-1": 734}, "structure": {"cell": {"a": 3.132, "c": 11.548}, "sites": [["Cu", "2d", "1/3", "2/3", 0.2584], ["In", "1a", 0, 0, 0], ["Ga", "1b", 0, 0, 0.5], ["O", "2d", "1/3", "2/3", 0.0992], ["O", "2d", "1/3", "2/3", 0.4177]], "relaxed_in": "r²SCAN", "starting_structure": "a calculated one from the Open Quantum Materials Database"}, "ground_state": {"method": "r²SCAN", "program": "dft", "energy_above_hull_meV_per_atom": 66, "magnetic_order": "none"}, "notes_on_the_results": {"notes": ["The k-mesh may be coarse for the vibrations. It wasn't refined further, since a small error in their forces would change the static permittivity by under 4%.", "Of the 4.32 that the ions add to the mean permittivity, 1.79 comes from the vibration at 311 cm⁻¹ (kinetic energy 75% O and 22% Ga), 1.55 from that at 399 cm⁻¹ (81% O and 18% In) and 0.56 from that at 617 cm⁻¹ (79% O and 18% Cu). The lowest vibration that adds 0.1 or more is at 127 cm⁻¹ (63% Cu, 23% Ga and 12% In), and adds 0.21. The polar vibrations' mean frequency, weighted by what each adds and taken over inverse squares, is 310 cm⁻¹. That leaves out those under 127 cm⁻¹, which together add only 0.03.", "The lowest optical vibration's kinetic energy is 38% In, 36% Ga and 24% O, and the highest one's 87% O and 13% Cu.", "The structure's symmetry forbids piezoelectricity."]}, "run_times": {"this_property": ["r²SCAN DFPT Γ-point phonons, permittivity and Born charges with their ground state (8 atoms, 225 k-points, further k-points of its own for the field's response): 33 s on 16 vCPUs (AMD EPYC)."]}}